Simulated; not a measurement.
{"formula": "Tl2NpCl6", "space_group": "P2_1/c", "property": "magnetic ordering temperature, exchange couplings and magnons", "method": {"name": "r²SCAN+U (U = 1 eV on Np) fit to collinear orders' energies, with a classical Monte Carlo", "program": "The DFT code and UppASD 6.0.2", "known_error": "Our tests had too few crystals with such spins to give its error."}, "notes": ["These values belong to the calculated collinear order, which may well not be the real one, and another order would have others.", "The couplings are from the energies of collinear orders, with the relaxed crystal held. 13 runs were made, in cells of up to 36 atoms. The k-meshes have 12 to 24 points.", "The Curie–Weiss temperature is much rougher than an ordering temperature, and can have the wrong sign where couplings compete.", "With the same couplings, quantum spins S would have mean-field and Curie–Weiss temperatures (S + 1)/S times as large as these classical ones.", "With a U the couplings and magnons may still be too strong. Classical spins order too low, which can hide that in the temperature.", "The remaining notes are on the crystal's structure and ground state.", "The ground state's moments on neptunium are the spins alone, without the orbital moments that spin–orbit coupling brings. The real moments on neptunium, and their order, may be quite different, or they may vanish.", "With spin–orbit coupling a gap in r²SCAN+U is usually too narrow, so it needn't be nearer the real one than the gap without.", "r²SCAN+U can choose the wrong magnetic order, or give one to a crystal that really has none."], "caution": "Some of these results are doubtful; see the notes after them.", "values": {"curie_temperature_K": null}, "structure": {"cell": {"a": 7.154, "b": 8.202, "c": 12.021, "beta": 123.49}, "sites": [["Tl", "4e", 0.2761, 0.087, 0.7455], ["Np", "2a", 0, 0, 0], ["Cl", "4e", 0.1533, 0.0314, 0.2525], ["Cl", "4e", 0.2207, 0.7263, 0.0501], ["Cl", "4e", 0.3465, 0.1646, 0.0399]], "relaxed_in": "r²SCAN+U (U = 1 eV on Np)", "starting_structure": "a calculated one from the Alexandria database"}, "ground_state": {"method": "r²SCAN+U", "program": "dft", "energy_above_hull_meV_per_atom": 0, "magnetic_order": "ferromagnetic", "kind_of_order_is_decided_in_this_method": false}, "notes_on_the_results": {"notes": ["Because of the f moments of Np, none of the figures below is given as a value.", "They are fitted to E = −Σ J e·e over pairs of unit vectors, so a positive J favours parallel spins. There are 4 couplings, out to 8.2 Å, which take in those of longer bonds. The fit misses the energies by 0.00 meV per spin, where those energies span 0.13 meV per spin. The spins are Np 3.0 μB, by the orders' net moments. Spin–orbit coupling is left out, and the functional describes the f moments of Np badly, so what follows may be far from the truth.", "The chief couplings in meV, each with the first atom's number of such neighbours: Np–Np +0.01 (2 at 7.15 Å), +0.01 (4 at 7.28 Å), +0.02 (4 at 7.53 Å), +0.01 (2 at 8.20 Å).", "All of one atom's couplings add up to: Np +0.17 meV.", "In the model this order is stable against every small turn, so no spiral, canting or other order lies lower.", "In a classical Monte Carlo (UppASD) it orders at 0.52 K, against 0.66 K in mean field. The Curie–Weiss temperature is +0.66 K for these classical spins.", "Magnons, by UppASD's linear spin-wave theory without anisotropy: their band is 0.18 meV wide, and the stiffness D of ħω = Dq² is 1.0 meV Å², the geometric mean of three principal values that run from 0.76 to 1.3. That is an exchange stiffness A of 0.00 pJ/m.", "The remaining notes are on the crystal's structure and ground state.", "The magnetic order is undecided, since the lowest states are too close to rank with confidence. The spins lie 7.2 Å or more apart and hardly couple, so they would be paramagnetic at all but the lowest temperatures.", "The gap depends on the order: in r²SCAN+U and on the same k-points, another state, with opposed spins and no net moment, has a gap that is 0.08 eV wider."]}, "run_times": {"this_property": ["r²SCAN+U single point, 13 runs (spin-polarised): from 21 s (18 atoms, 24 k-points) to 2.0 min (36 atoms, 12 k-points) on 16 vCPUs, summing to 11 min.", "UppASD, classical Heisenberg Monte Carlo temperature scan with the model's ground state and spin waves (2 spins and 12 couplings per cell, supercells of some thousands of spins): 33 s on 16 vCPUs (AMD EPYC).", "Together these used 3.1 vCPU-hours."]}}